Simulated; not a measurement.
{"formula": "SbCl3F6", "space_group": "Cmce", "property": "relaxed structure and formation energy", "method": {"name": "r²SCAN+rVV10", "program": "dft", "known_error": "On crystals of molecules or chains in our tests, it missed measured formation enthalpies by 0.07 eV per atom and volumes by 3% on average; but in 131 F-rich crystals, r²SCAN+rVV10, mostly without a U, made every volume smaller than the measured one, by 6% on average. Its competing phases and elements may have used any of our builds. Put on one zero, their energies agreed within 0.13 meV per atom in nine of ten, but about one magnetic run in fifty ended in another state."}, "notes": ["The values with spin–orbit coupling rest on a further run, with no atom moved. All the others leave it out.", "The hull is built from a list of measured and predicted phases of these elements, in the same method. Most of those were relaxed by a learned potential and then loosely by DFT, which in a few left the potential's cell as it was.", "The cohesive energy is relative to free atoms, and not to free molecules.", "A label such as Cl1 counts that element's sites, in the structure's order.", "The formation energy is relative to rhombohedral Sb, Cl₂ molecules and F₂ molecules.", "Our list of phases has no other structure of this formula, so none was compared.", "In a crystal of molecules, the gap in r²SCAN+rVV10 was typically 35 to 45% narrower than by G₀W₀ in our tests."], "values": {"formation_energy_eV_per_atom": -1.668, "energy_above_hull_meV_per_atom": 0, "cohesive_energy_eV_per_atom": 2.87, "band_gap_eV": 2.27, "gap_is_direct": true, "least_direct_gap_eV": 2.27, "density_g_per_cm3": 3.27, "volume_Å3_per_atom": 17.35, "magnetic_order": "none", "formation_energy_with_spin_orbit_eV_per_atom": -1.664, "band_gap_with_spin_orbit_eV": 2.27, "least_direct_gap_with_spin_orbit_eV": 2.27, "dimensions_of_bonding": 0, "is_polar": false, "nearest_neighbours_Å": {"Sb–F": 1.88, "Cl–Cl": 1.99}, "neighbours": {"Sb": "6 F (3 at 1.88, 2 at 1.90 and 1 at 1.93 Å) [SbF₆ octahedron]", "Cl1": "2 Cl at 1.99 Å (108° apart)", "Cl2": "1 Cl at 1.99 Å", "F1, F2, F3 and F4": "1 Sb at 1.88 to 1.93 Å"}, "lowest_mixture_of_other_formulas": [{"formula": "SbCl5F6", "space_group": "C2/c", "share_of_atoms": 0.533, "formation_energy_eV_per_atom": -1.409, "structure_is_by_analogy": true}, {"formula": "Sb2Cl3F11", "space_group": "P2_1/c", "share_of_atoms": 0.356, "formation_energy_eV_per_atom": -1.961}, {"formula": "SbClF8", "space_group": "P-1", "share_of_atoms": 0.111, "formation_energy_eV_per_atom": -1.807, "structure_is_from": "the Materials Project"}], "energy_above_that_mixture_meV_per_atom": -19}, "measured": ["Measured: volume 18.11 Å³/atom (130 K, diffraction)."], "structure": {"cell": {"a": 10.387, "b": 11.102, "c": 12.037}, "sites": [["Sb", "8f", 0, 0.2049, 0.0585], ["Cl", "8e", 0.25, 0.4411, 0.25], ["Cl", "16g", 0.1616, 0.0466, 0.3594], ["F", "8f", 0, 0.0518, 0.1261], ["F", "8f", 0, 0.1359, 0.4937], ["F", "16g", 0.1269, 0.2408, 0.6608], ["F", "16g", 0.131, 0.1627, 0.9579]], "relaxed_in": "r²SCAN+rVV10", "before_relaxation": {"source": "a calculated one from the Materials Cloud three-dimensional crystals database, as copied in the data set Massive Atomic Diversity", "space_group": "Cmce", "cell": {"a": 10.815, "b": 11.515, "c": 12.073}, "sites": [["Sb", "8f", 0, 0.2144, 0.0545], ["Cl", "8e", 0.25, 0.4461, 0.25], ["Cl", "16g", 0.1565, 0.0474, 0.355], ["F", "8f", 0, 0.0695, 0.1296], ["F", "8f", 0, 0.1336, 0.479], ["F", "16g", 0.1233, 0.2256, 0.6533], ["F", "16g", 0.1262, 0.1671, 0.9552]]}}, "notes_on_the_results": {"notes": ["DFT reaches this structure both by itself and after a learned potential has taken the relaxation's first steps. No distortion of lower symmetry was looked for, except any that an order of spins or orbitals brings, so the crystal may be unstable against one.", "The strongest bonds, judged by their lengths, form separate SbF₆ and Cl₃ groups, and the shortest contact between those is Cl–F at 2.53 Å.", "No moments survive from a start with parallel spins.", "The band gap is direct, at Γ. The conduction bands are as low at a point near k = (0, 0.44, 0), to within 0.01 eV. Here k is in the reciprocal axes of the conventional cell."]}, "run_times": {"relaxation_and_ground_state": ["The learned potential PET-MAD, first guess at the structure, which DFT may not use (40 atoms): 18 s on 4 vCPUs (Intel Xeon).", "r²SCAN+rVV10 single point, 2 runs (40 atoms, 16 k-points, spin-polarised): 9 to 19 s each on 16 vCPUs.", "r²SCAN+rVV10 single point (40 atoms, 8 k-points): 18 s on 4 vCPUs (Intel Xeon).", "r²SCAN+rVV10 relaxation, 4 runs (40 atoms): from 12 s (8 k-points, 3 steps) to 33 s (75 k-points, 2 steps) on 16 vCPUs, summing to 91 s.", "r²SCAN+rVV10 single point with band energies, 3 runs (40 atoms, 16 k-points): from 17 s (bands at 10 k-points) to 30 s (bands at 41 k-points) on 16 vCPUs (Intel Xeon), summing to 73 s.", "r²SCAN+rVV10+SOC single point with band energies (40 atoms, 8 k-points, bands at 9 k-points): 17 s on 16 vCPUs (AMD EPYC).", "Together these used 58 vCPU-minutes."]}}